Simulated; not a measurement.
{"formula": "C16H19FO", "space_group": "P2_1", "property": "Bader charges", "method": {"name": "r²SCAN+rVV10, with Bader's analysis of the density", "program": "our DFT code", "known_error": "In our tests on over 100 crystals, our DFT code's and VASP's mean charges of an element differed by 0.01 e in the median, and by about 0.3 e at most, in perchlorates, where our DFT code's match a calculation with all the electrons."}, "notes": ["Sites are numbered by element in the order of the structure's list, and are given only where an element's atoms differ by 0.05 e or more.", "A Bader charge is not an oxidation state: in a salt it's usually smaller, and in an alloy it also counts how the atoms share the space.", "Our own script averages the atoms' charges, and gives any maximum of the density on a bond between two like atoms of a non-metal or metalloid to those atoms.", "The remaining notes are on the crystal's structure and ground state.", "In a crystal of molecules, the gap in r²SCAN+rVV10 was typically 35 to 45% narrower than by G₀W₀ in our tests."], "structure": {"cell": {"a": 8.705, "b": 7.649, "c": 9.803, "beta": 111.4}, "sites": [["C", "2a", 0.0248, 0, 0.1503], ["C", "2a", 0.0287, 0.6357, 0.7835], ["C", "2a", 0.0576, 0.3096, 0.2365], ["C", "2a", 0.0565, 0.3402, 0.8764], ["C", "2a", 0.1126, 0.7701, 0.5054], ["C", "2a", 0.166, 0.6096, 0.7418], ["C", "2a", 0.1917, 0.3146, 0.8366], ["C", "2a", 0.2213, 0.7573, 0.6683], ["C", "2a", 0.247, 0.4474, 0.7679], ["C", "2a", 0.3551, 0.7294, 0.12], ["C", "2a", 0.4018, 0.4106, 0.7343], ["C", "2a", 0.4056, 0.2334, 0.6591], ["C", "2a", 0.4033, 0.7386, 0.6897], ["C", "2a", 0.4125, 0.6758, 0.2804], ["C", "2a", 0.4357, 0.5591, 0.6444], ["C", "2a", 0.4483, 0.8942, 0.1187], ["H", "2a", -0.0175, 0.7826, 0.4891], ["H", "2a", 0.0249, 0.9116, 0.8292], ["H", "2a", 0.0153, 0.235, 0.9289], ["H", "2a", 0.101, 0.3546, 0.35], ["H", "2a", 0.1314, 0.0209, 0.12], ["H", "2a", 0.1235, 0.6535, 0.4452], ["H", "2a", 0.1637, 0.3015, 0.2029], ["H", "2a", 0.1467, 0.8834, 0.4545], ["H", "2a", 0.2081, 0.8795, 0.7212], ["H", "2a", 0.223, 0.7463, 0.0625], ["H", "2a", 0.2559, 0.1906, 0.8614], ["H", "2a", 0.3316, 0.1369, 0.6899], ["H", "2a", 0.3418, 0.7457, 0.3351], ["H", "2a", 0.3551, 0.2441, 0.5398], ["H", "2a", 0.3631, 0.5357, 0.5286], ["H", "2a", 0.3966, 0.6339, 0.057], ["H", "2a", 0.3982, 0.5361, 0.2938], ["H", "2a", 0.4352, 0.8342, 0.6213], ["H", "2a", 0.4817, 0.7612, 0.8043], ["O", "2a", 0.4153, 0.998, 0.0188], ["F", "2a", 0.3975, 0.0503, 0.3446]], "relaxed_in": "r²SCAN+rVV10", "starting_structure": "a measured one from the Crystallography Open Database"}, "values": {"mean_charges_e": {"C": 0.08, "H": 0.03, "O": -1.22, "F": -0.68}, "charges_of_unlike_sites_e": {"C1": -0.05, "C2": -0.02, "C3": -0.02, "C4": -0.04, "C5": -0.02, "C6": -0.03, "C7": -0.05, "C8": 0.06, "C9": -0.04, "C10": -0.05, "C11": 0.0, "C12": 0.0, "C13": 0.02, "C14": 0.02, "C15": 0.51, "C16": 1.04, "H1": 0.01, "H2": 0.02, "H3": 0.04, "H4": 0.01, "H5": 0.05, "H6": -0.01, "H7": 0.03, "H8": 0.03, "H9": 0.02, "H10": 0.05, "H11": 0.08, "H12": 0.01, "H13": 0.02, "H14": 0.02, "H15": 0.03, "H16": 0.1, "H17": 0.01, "H18": 0.01, "H19": 0.04}, "mean_basin_volumes_Å3": {"C": 8.9, "H": 6.6, "O": 18.6, "F": 15.0}}, "ground_state": {"method": "r²SCAN+rVV10", "program": "our DFT code", "energy_above_hull_meV_per_atom": 132, "magnetic_order": "none"}, "notes_on_the_results": {"notes": ["The remaining notes are on the crystal's structure and ground state.", "Its volume ends 6% smaller than in the measured structure from which it began. The calculation leaves out thermal and zero-point expansion."]}, "run_times": {"this_property": ["Our DFT code, r²SCAN+rVV10 single point with Bader charges (74 atoms, 72 k-points): 33 s on 16 vCPUs (AMD EPYC)."]}}